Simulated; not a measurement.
{"formula": "NpB6", "space_group": "Pm-3m", "property": "orbital make-up of the electronic states", "method": {"name": "r²SCAN, with Löwdin's projections of the states", "program": "our DFT code", "known_error": "In our tests on 61 crystals, our DFT code and VASP agreed within 0.05 eV on a centre and 1 point on a share nine times in ten, but another choice of orbitals often changes a share by 10 to 60% of itself, and typically moves a centre by 0.1 eV, or by 0.3 for an early metal's d and 0.7 for a metal's p."}, "notes": ["Our DFT code projects the states on free atoms' orbitals, made orthogonal by Löwdin's method, and our own script averages over energy, so counts and shares are approximate.", "A shell's centre is the mean energy of the middle 80% of its filled states, over all its element's atoms, and its marks are the means around their 10% and 90% points. Its count includes its share of the bonds, so a formally empty shell has one too.", "Energies are from the Fermi level, and states are counted down to −12 eV, or −17 for Np 6d and B 2p. A shell may have gaps between its marks, so its centre is a mean and needn't be a level. Weight in a distant band can pull a mark far out, and the centre too.", "In reality the 5f states of Np are much changed by spin–orbit coupling and by correlation, which are left out, so their figures are only a rough guide.", "Densities of states are of both spins, and are converged to about 5%, except beside narrow peaks and in dips. Those at the Fermi level are averaged over about 0.1 eV, so beside a steep edge they take in its tail.", "The rest of the states lies in shells that aren't named, such as most elements' outer s, or in no orbital, as between the atoms. Most metals' empty p shells aren't projected on, so their neighbours' counts and shares take in part of that weight.", "The d shell of Np is wide enough to take in part of the neighbours' states, so its weight in the filled states and at the Fermi level can be too high.", "The remaining notes are on the crystal's structure and ground state.", "A partly filled 5f shell has several states in r²SCAN, and a calculation can end in one that is up to 0.1 eV per atom above the lowest, with another gap and another ranking of the magnetic orders. In our tests, r²SCAN's volumes for metals with moments on uranium, plutonium or americium ran from 6% too small to 15% too large.", "The ground state's moments on neptunium are the spins alone, without the orbital moments that spin–orbit coupling brings. The real moments on neptunium, and their order, may be quite different, and in many such metals they vanish.", "DFT can miss strong correlation in the 5f bands of neptunium, so the real states at the Fermi level may be quite different.", "r²SCAN can give a metal moments that are too large, or that the real one lacks, and can choose the wrong order."], "caution": "The crystal's structure or ground state is in some doubt; see the notes after the results.", "values": {"filled_shells": {"Np 6d": {"electrons_per_atom": 1.7, "centre_eV": -5.35, "lower_mark_eV": -11.0, "upper_mark_eV": -1.0}, "Np 5f": {"electrons_per_atom": 4.3, "centre_eV": -1.25, "lower_mark_eV": -2.6, "upper_mark_eV": -0.8}, "B 2p": {"electrons_per_atom": 2.4, "centre_eV": -6.05, "lower_mark_eV": -12.2, "upper_mark_eV": -2.8}}, "states_at_the_fermi_level_per_eV_per_atom": 0.25, "mean_states_per_eV_per_atom_in_ranges_from_the_fermi_level": {"−1.5 to 0 eV": 0.36, "−0.3 to 0 eV": 0.13, "0 to 0.3 eV": 0.41, "0 to 1.5 eV": 0.46}, "shares_at_the_fermi_level_percent": {"Np 5f": 69, "B 2p": 17, "Np 6d": 12, "the rest": 2}, "states_at_the_fermi_level_per_eV_per_atom_of_its_element": {"Np 6d": 0.21, "Np 5f": 1.2, "B 2p": 0.049}}, "structure": {"cell": {"a": 4.104}, "sites": [["Np", "1a", 0, 0, 0], ["B", "6f", 0.1987, 0.5, 0.5]], "relaxed_in": "r²SCAN", "starting_structure": "a calculated one from the Materials Project"}, "ground_state": {"method": "r²SCAN", "program": "our DFT code", "energy_above_hull_meV_per_atom": 0, "magnetic_order": "antiferromagnetic", "kind_of_order_is_decided_in_this_method": false}, "notes_on_the_results": {"notes": ["Within 1.5 eV of the Fermi level the density of states, per eV and atom and averaged over about 0.1 eV, is highest (1.16) at +0.80 eV. It stays above half of that from +0.63 to +0.97 eV. Within 1.5 eV of the Fermi level it is lowest (0.093) at −0.30 eV.", "The remaining notes are on the crystal's structure and ground state.", "Its orders lie further apart than couplings of spins could put them, mostly by their fillings of the 5f orbitals, so the order is in doubt."]}, "run_times": {"this_property": ["Our DFT code, r²SCAN single point with density of states (14 atoms, 405 k-points, 2,048-point k-mesh for the density of states, spin-polarised): 22 s on 16 vCPUs (AMD EPYC)."]}}